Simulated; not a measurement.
{"formula": "AlN", "crystal": "AlN", "space_group": "P6_3mc", "property": "how much a point defect lowers the lattice thermal conductivity", "of": {"defect": "Fe between the atoms", "charge": 0, "unpaired_electrons": 2, "masses_amu": {"Fe": 55.8}, "1e20_per_cm3_as_percent_of_the_atoms": 0.1}, "series": ["Defects between the atoms in AlN, at a charge of 0, as scatterers of heat", "Fe between the atoms in AlN, at each charge, as a scatterer of heat", "Fe between the atoms in different crystals, at a charge of 0, as a scatterer of heat"], "method": {"programs": "VASP 6.6.1 for the forces, phono3py 4.13 for three-phonon scattering and the Boltzmann equation, FourPhonon 1.3 for four-phonon scattering, and our own scripts for the sum over the three lowest branches, isotope scattering (by Tamura's formula), relaxations, force constants and T-matrix", "steps": ["The defect's spin and starting structure were taken from a separate search of ours in VASP, among several structures. By that search's energies in r²SCAN, set against HSE06's band edges, this is its stable charge for Fermi levels from 3.79 to 5.49 eV above the valence-band top, in a gap of 5.6 eV.", "It was relaxed in r²SCAN in supercells of 72 and 192 sites, and from r²SCAN's structure in HSE06 and in PBEsol in 72, each at that method's own lattice constants, with its spin held. Since one k-point can distort a defect in the small supercell, r²SCAN relaxed it there with 3 symmetric ones, and the force that one alone then leaves was taken out of the other two methods' relaxations. Its distances and stretching constants are given for the large supercell in r²SCAN, and for the small one in the other two. ", "In each of those, force constants were calculated for the guest and its first neighbours, and for any far-moved or spin-bearing atoms and their neighbours, by moves of ±0.02 Å, with symmetry used for equivalent atoms. In r²SCAN's small supercell that was done for the nearest 13 atoms, out to about the second neighbours, and every method takes the outer ones' part from there. HSE06 and PBEsol take the change from the small supercell to the large one from r²SCAN. Further out, to about 9 Å, the change in the force constants comes from the defect's strain and the pure crystal's third-order constants.", "Each phonon's rate of scattering is the T-matrix's, which holds to all orders for one defect in an endless crystal (after Mingo and others, 2010). It's averaged over the defect's orientations, multiplied by the concentration, and added to the phonon's other rates. A rate that is given for a frequency is a weighted mean over the phonons within about 12% of it, each scaled to it as the fourth power (or within about 20% and as the square, for the pure crystal's). So near a sharp resonance it can be far from the rate at that very frequency. Mass and bonds interfere, so their separate parts don't add up to the whole. A resonance here is a frequency at which one scattering channel's phase shift rises through an odd multiple of π/2, where that channel scatters as strongly as it can. It may be sharp or very broad, and is counted only if the shift goes on by at least 0.1π before it falls back. The shifts are found with the crystal's spectrum smoothed over about 0.2% of its highest frequency, so a resonance that needs a sharper feature of that spectrum, such as a flat band's edge, isn't counted. In 200 tests on coarser grids of frequencies and wavevectors, 96% gave the same result within 3%. In the others the lowest resonance moved by up to 60%, or was found on only one grid.", "The pure crystal was relaxed in each method, at 0 K and with no thermal expansion. HSE06's was relaxed in r²SCAN with the hybrid's change in the forces and stress added, as found in a supercell of 72 atoms.", "Its harmonic force constants come from moving each atom by ±0.02 Å, in r²SCAN in a supercell of 192 atoms. HSE06's and PBEsol's are those, plus the method's own difference from r²SCAN in 72 atoms. Each supercell has one k-point, away from Γ, and a cutoff of 420 eV. The dipoles' long-range part has VASP's Born charges in PBEsol, and the electronic permittivity in r²SCAN from our DFT code. It's multiplied by 1.01 in HSE06 and 0.92 in PBEsol, as fitted to their distant force constants.", "Its third- and fourth-order constants were fitted to the forces in small, randomly shaken supercells, in r²SCAN and in PBEsol. HSE06 has no fit of its own. It takes r²SCAN's, with the third order multiplied by 0.99, the ratio of the two methods' cubic forces in one shaken supercell.", "The conductivity is the lattice's alone, with three-phonon, four-phonon and natural isotope scattering, and is a mean over directions unless one is named. Relaxation times were summed over a mesh of 10,625 wavevectors, except in the three lowest branches, which our own script summed over 6,000 distinct ones that crowd towards Γ. There the three- and four-phonon rates are interpolated, with the three-phonon ones near Γ calculated on meshes two and four times as fine. For longer waves than were calculated, both are taken to fall as the square of the frequency. What the full solution of the Boltzmann equation adds to the relaxation times' result was taken from a mesh of 2,025 wavevectors, and the tunnelling between branches was added."], "known_error": "This method missed our pass mark against measurements at 300 K. For 11 impurities that give few free carriers, r²SCAN's added thermal resistivity is typically off by a factor of 1.6, either way, where the mark was 1.5. The worst three are off by 2.5 to 3, and the conductivity itself typically by 22%. Of 21 pairs of their samples that differ clearly, 15 are in the right order. A twelfth impurity gave no result. No interstitial is in that check. The change in the force constants is cut off beyond the nearest atoms, in every method alike. Against r²SCAN's own forces for a frozen sound wave, on ten dopants, that put the bonds' part of the scattering off by about 10% in the middle of the acoustic band, and by a typical factor of 1.5 (2.7 at worst) at the lowest frequencies tested, either way. Against published calculations of 12 defects, r²SCAN's added resistivity is within 40% for nine. For three shallow dopants it's about two to four times smaller than theirs, which we haven't explained."}, "results": {"r²SCAN": {"mean_conductivity_at_300_K_W_per_m_K": {"pure": 339, "1e17 per cm³": 338, "1e18 per cm³": 328, "1e19 per cm³": 270, "1e20 per cm³": 136, "1e21 per cm³": 43.8}, "defects_per_cm3_that_lower_it_by": {"a tenth": 3.8e+18, "half": 5.7e+19}, "with_1e20_defects_per_cm3": {"fall_at_300_K_percent": 60, "added_thermal_resistivity_at_300_K_m_K_per_kW": 4.4, "conductivity_at_300_K_with_part_of_the_scattering_W_per_m_K": {"the change of the bonds alone, as if the guest had no mass": 181}, "other_conductivities_W_per_m_K": {"across c, at 300 K": {"pure": 347, "with_defects": 135}, "along c, at 300 K": {"pure": 324, "with_defects": 137}, "at 200 K": {"pure": 724, "with_defects": 191}, "at 400 K": {"pure": 219, "with_defects": 108}, "at 600 K": {"pure": 129, "with_defects": 77.7}, "with boundaries that limit free paths to 20 nm, at 300 K": {"pure": 36.8, "with_defects": 27.2}, "with boundaries that limit free paths to 100 nm, at 300 K": {"pure": 103, "with_defects": 53.8}, "with boundaries that limit free paths to 1000 nm, at 300 K": {"pure": 227, "with_defects": 86.3}}, "below_which_half_of_the_heat_is_carried_by_relaxation_times_at_300_K": {"frequency_THz": {"pure": 5.4}, "free_path_nm": {"pure": 280}}, "mean_scattering_rates_of_phonons_at_300_K_per_ns": {"2 THz": {"by_the_defects": 1.0, "by_their_bonds_alone": 0.32, "in_the_pure_crystal": 3.2}, "3 THz": {"by_the_defects": 10, "by_their_bonds_alone": 1.9, "in_the_pure_crystal": 7.0}, "4 THz": {"by_the_defects": 170, "by_their_bonds_alone": 7.6, "in_the_pure_crystal": 13}, "6 THz": {"by_the_defects": 170, "by_their_bonds_alone": 69, "in_the_pure_crystal": 32}, "8 THz": {"by_the_defects": 120, "by_their_bonds_alone": 110, "in_the_pure_crystal": 63}, "12 THz": {"by_the_defects": 94, "by_their_bonds_alone": 120, "in_the_pure_crystal": 150}}}, "lowest_resonance": {"frequency_THz": 4.0}, "the_guest's_neighbours": [{"to": "3 N", "distance_Å": 2.03, "stretching_constant_eV_per_Å2": 9.1}, {"to": "3 Al", "distance_Å": 2.26, "stretching_constant_eV_per_Å2": 7.3}, {"to": "3 Al", "distance_Å": 2.29, "stretching_constant_eV_per_Å2": 7.3}], "principal_stiffnesses_against_moving_that_atom_alone_eV_per_Å2": {"Fe": [11.3, 22.7, 22.7]}}, "HSE06": {"mean_conductivity_at_300_K_W_per_m_K": {"pure": 334, "1e17 per cm³": 333, "1e18 per cm³": 324, "1e19 per cm³": 268, "1e20 per cm³": 137, "1e21 per cm³": 44.5}, "defects_per_cm3_that_lower_it_by": {"a tenth": 4e+18, "half": 6.1e+19}, "with_1e20_defects_per_cm3": {"fall_at_300_K_percent": 59, "added_thermal_resistivity_at_300_K_m_K_per_kW": 4.3, "conductivity_at_300_K_with_part_of_the_scattering_W_per_m_K": {"the change of the bonds alone, as if the guest had no mass": 188}, "other_conductivities_W_per_m_K": {"across c, at 300 K": {"pure": 342, "with_defects": 137}, "along c, at 300 K": {"pure": 320, "with_defects": 139}, "at 200 K": {"pure": 712, "with_defects": 193}, "at 400 K": {"pure": 216, "with_defects": 109}, "at 600 K": {"pure": 127, "with_defects": 78.1}, "with boundaries that limit free paths to 20 nm, at 300 K": {"pure": 36.8, "with_defects": 27.4}, "with boundaries that limit free paths to 100 nm, at 300 K": {"pure": 102, "with_defects": 54.3}, "with boundaries that limit free paths to 1000 nm, at 300 K": {"pure": 224, "with_defects": 87.4}}, "below_which_half_of_the_heat_is_carried_by_relaxation_times_at_300_K": {"frequency_THz": {"pure": 5.3}, "free_path_nm": {"pure": 280}}, "mean_scattering_rates_of_phonons_at_300_K_per_ns": {"2 THz": {"by_the_defects": 1.0, "by_their_bonds_alone": 0.28, "in_the_pure_crystal": 3.3}, "3 THz": {"by_the_defects": 9.8, "by_their_bonds_alone": 1.7, "in_the_pure_crystal": 7.1}, "4 THz": {"by_the_defects": 170, "by_their_bonds_alone": 6.5, "in_the_pure_crystal": 14}, "6 THz": {"by_the_defects": 160, "by_their_bonds_alone": 54, "in_the_pure_crystal": 32}, "8 THz": {"by_the_defects": 120, "by_their_bonds_alone": 110, "in_the_pure_crystal": 65}, "12 THz": {"by_the_defects": 94, "by_their_bonds_alone": 110, "in_the_pure_crystal": 150}}}, "lowest_resonance": {"frequency_THz": 4.0}, "the_guest's_neighbours": [{"to": "3 N", "distance_Å": 2.03, "stretching_constant_eV_per_Å2": 9.6}, {"to": "3 Al", "distance_Å": 2.27, "stretching_constant_eV_per_Å2": 6.8}, {"to": "3 Al", "distance_Å": 2.27, "stretching_constant_eV_per_Å2": 7.4}], "principal_stiffnesses_against_moving_that_atom_alone_eV_per_Å2": {"Fe": [10.5, 22.5, 22.5]}}, "PBEsol": {"mean_conductivity_at_300_K_W_per_m_K": {"pure": 308, "1e17 per cm³": 307, "1e18 per cm³": 298, "1e19 per cm³": 242, "1e20 per cm³": 118, "1e21 per cm³": 37.2}, "defects_per_cm3_that_lower_it_by": {"a tenth": 3.5e+18, "half": 5.2e+19}, "with_1e20_defects_per_cm3": {"fall_at_300_K_percent": 62, "added_thermal_resistivity_at_300_K_m_K_per_kW": 5.2, "conductivity_at_300_K_with_part_of_the_scattering_W_per_m_K": {"the change of the bonds alone, as if the guest had no mass": 152}, "other_conductivities_W_per_m_K": {"across c, at 300 K": {"pure": 314, "with_defects": 118}, "along c, at 300 K": {"pure": 297, "with_defects": 120}, "at 200 K": {"pure": 644, "with_defects": 161}, "at 400 K": {"pure": 201, "with_defects": 95.4}, "at 600 K": {"pure": 118, "with_defects": 69.7}, "with boundaries that limit free paths to 20 nm, at 300 K": {"pure": 35.5, "with_defects": 26.2}, "with boundaries that limit free paths to 100 nm, at 300 K": {"pure": 97.6, "with_defects": 50.9}, "with boundaries that limit free paths to 1000 nm, at 300 K": {"pure": 211, "with_defects": 79.1}}, "below_which_half_of_the_heat_is_carried_by_relaxation_times_at_300_K": {"frequency_THz": {"pure": 5.2}, "free_path_nm": {"pure": 260}}, "mean_scattering_rates_of_phonons_at_300_K_per_ns": {"2 THz": {"by_the_defects": 1.6, "by_their_bonds_alone": 0.56, "in_the_pure_crystal": 3.7}, "3 THz": {"by_the_defects": 44, "by_their_bonds_alone": 3.6, "in_the_pure_crystal": 7.8}, "4 THz": {"by_the_defects": 83, "by_their_bonds_alone": 16, "in_the_pure_crystal": 15}, "6 THz": {"by_the_defects": 150, "by_their_bonds_alone": 130, "in_the_pure_crystal": 36}, "8 THz": {"by_the_defects": 120, "by_their_bonds_alone": 110, "in_the_pure_crystal": 70}, "12 THz": {"by_the_defects": 83, "by_their_bonds_alone": 130, "in_the_pure_crystal": 180}}}, "lowest_resonance": {"frequency_THz": 3.4}, "the_guest's_neighbours": [{"to": "3 N", "distance_Å": 2.0, "stretching_constant_eV_per_Å2": 9.1}, {"to": "3 Al", "distance_Å": 2.26, "stretching_constant_eV_per_Å2": 7.6}, {"to": "3 Al", "distance_Å": 2.31, "stretching_constant_eV_per_Å2": 7.1}], "principal_stiffnesses_against_moving_that_atom_alone_eV_per_Å2": {"Fe": [11.0, 21.7, 21.7]}}}, "agreement": "At 300 K, 1e20 of these defects per cm³ lower the mean conductivity by 60% in r²SCAN, 59% in HSE06 and 62% in PBEsol. So the methods roughly agree on the added resistivity, whose largest value is 1.21 times the smallest. The lowest resonance is at 4.0 THz in r²SCAN, 4.0 THz in HSE06 and 3.4 THz in PBEsol.", "structure": {"host": {"cell_in_Å": {"r²SCAN": {"a": 3.105, "c": 4.976}, "HSE06": {"a": 3.104, "c": 4.975}, "PBEsol": {"a": 3.113, "c": 4.982}}, "sites_in_r²SCAN": [["Al", "2b", 0.3333, 0.6667, 0.0017], ["N", "2b", 0.3333, 0.6667, 0.3833]], "starting_structure": "a measured one from the Crystallography Open Database"}, "the_guest's_place_in_r²SCAN_as_fractions_of_the_cell": [0.0, 0.0, 0.245], "nearby_atoms_in_r²SCAN_in_Å_from_the_guest_with_x_along_a_and_y_in_the_plane_of_a_and_b": [["Fe", 0.0, 0.0, 0.0], ["N", 1.66, -0.96, 0.67], ["N", 0.0, 1.92, 0.67], ["N", -1.66, -0.96, 0.67], ["Al", 1.58, 0.91, 1.34], ["Al", 0.0, -1.83, 1.34], ["Al", -1.58, 0.91, 1.34], ["Al", 1.64, -0.95, -1.29], ["Al", 0.0, 1.9, -1.29], ["Al", -1.64, -0.95, -1.29], ["N", 1.57, 0.9, -1.81], ["N", 0.0, -1.81, -1.81], ["N", -1.57, 0.9, -1.81]]}, "notes": {"on all the methods": ["These values are for this defect alone, spread at random, with no clusters or precipitates. The higher concentrations may be far more than the crystal can dissolve.", "Scattering by the defect's spin, or by its hopping between equivalent distortions, is left out.", "Spin–orbit coupling is left out.", "In r²SCAN, the added resistivity at 1e20 per cm³ changes by 1.9% without the finest mesh of wavevectors, by relaxation times, and by 2.2% if the second neighbours' own force constants come from the strain alone.", "The pure crystal's own force constants and scattering rates were calculated once beforehand, in 203 core-hours, which the runs below leave out."]}, "run_times": ["r²SCAN relaxation in VASP, 2 runs (73 to 193 atoms): 748 to 1,344 s each on 32 vCPUs (AMD EPYC, Intel Xeon).", "r²SCAN relaxation in VASP (73 atoms): 176 s on 16 vCPUs (AMD EPYC).", "r²SCAN force constants in VASP (73 atoms): 1,512 s on 16 vCPUs (Intel Xeon).", "the change in the force constants, and the supercell's stability, 4 runs: 2 s each on 4 vCPUs (AMD EPYC, Intel Xeon).", "r²SCAN force constants in VASP, 4 runs (193 atoms): 1,628 to 4,092 s each on 32 vCPUs (AMD EPYC, Intel Xeon).", "the T-matrix, and the Boltzmann equation in phono3py, 3 runs: 182 to 259 s each on 16 vCPUs (AMD EPYC, Intel Xeon).", "the scattering's phase shifts, for any resonances, 3 runs: 66 to 85 s each on 16 vCPUs (AMD EPYC).", "HSE06 relaxation in VASP (73 atoms): 816 s on 16 vCPUs (AMD EPYC).", "HSE06 single point, with the orbitals' phases, in VASP (73 atoms): 297 s on 16 vCPUs (Intel Xeon).", "HSE06 force constants in VASP, 2 runs (73 atoms): 1,997 to 3,163 s each on 16 vCPUs (AMD EPYC, Intel Xeon).", "PBEsol relaxation in VASP (73 atoms): 188 s on 16 vCPUs (AMD EPYC).", "PBEsol force constants in VASP (73 atoms): 807 s on 16 vCPUs (Intel Xeon)."]}